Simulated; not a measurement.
{"formula": "CsLiFe2Cl6", "space_group": "P1", "property": "refractive index and optical absorption", "method": {"name": "r²SCAN+U+rVV10 by independent particles, moved to HSE06's gap, without excitons, local fields, phonons or spin–orbit coupling", "program": "dft", "known_error": "We have no test on magnets, and in our tests on 54 other crystals with direct gaps over 1.2 eV, it missed the refractive index measured below the gap by 3% on average."}, "notes": ["In a magnet one shift for all transitions is crude, and those within an ion's own shell, which colour many such crystals, are missing.", "The onsets share the error of HSE06's gap. In our tests on 44 magnetic insulators of 3d metals, HSE06 missed the measured gap, mostly an edge of absorption, by 0.7 eV on average, and was usually too wide.", "The remaining notes are on the crystal's structure and ground state.", "In our tests on five chlorides and bromides, the gap in r²SCAN with a U was up to 1.5 eV too narrow.", "r²SCAN+U+rVV10 can choose the wrong magnetic order, or give one to a crystal that really has none."], "caution": "The crystal's structure or ground state is in some doubt; see the notes after the results.", "values": {"refractive_index_at_long_wavelengths": 1.67, "electronic_permittivity": 2.8, "refractive_index_at_589_nm": 1.7, "refractive_index_at_589_nm_by_polarisation": {"at 42° from b": 1.68, "at 5° from a": 1.7, "at 15° from c": 1.71}, "birefringence_at_long_wavelengths": 0.028, "birefringence_at_589_nm": 0.031, "abbe_number": 36, "onset_of_direct_absorption_at_1_per_μm_eV": 3.9, "onset_above_band_gap_eV": 0.2, "onset_of_direct_absorption_at_10_per_μm_eV": 5.37, "direct_absorption_at_589_nm_per_μm": 0, "efficiency_of_an_ideal_solar_cell_0.5_μm_thick_by_direct_absorption_percent": 0.2}, "structure": {"cell": {"a": 6.406, "b": 6.976, "c": 7.527, "alpha": 58.57, "beta": 78.64, "gamma": 87.32}, "sites": [["Cs", "1a", 0, 0, 0], ["Li", "1a", 0.3971, 0.5361, 0.6459], ["Fe", "1a", 0.2532, 0.3978, 0.2737], ["Fe", "1a", 0.689, 0.1261, 0.4918], ["Cl", "1a", 0.0528, 0.0475, 0.4868], ["Cl", "1a", 0.1128, 0.5416, 0.4809], ["Cl", "1a", 0.1831, 0.5251, 0.9444], ["Cl", "1a", 0.543, 0.1678, 0.7737], ["Cl", "1a", 0.5801, 0.8827, 0.406], ["Cl", "1a", 0.6254, 0.4767, 0.2009]], "relaxed_in": "r²SCAN+U+rVV10 (U = 2.5 eV on Fe)", "starting_structure": "a calculated one from the Alexandria database"}, "ground_state": {"method": "r²SCAN+U+rVV10", "program": "dft", "energy_above_hull_meV_per_atom": 92, "magnetic_order": "antiferromagnetic"}, "notes_on_the_results": {"notes": ["Every transition is moved up by 0.74 eV, which makes the least direct gap 3.75 eV, as in HSE06. The band gap in HSE06 is 3.71 eV, and without phonons nothing is absorbed between the two.", "The transition across r²SCAN+U+rVV10's least direct gap is forbidden or nearly so: its Kane energy 2|p|²/m is under 0.01 eV. No transition at that point up to 3.0 eV higher has a mean Kane energy of 1 eV.", "Some polarisation reaches 1 per μm at 3.87 eV, and each has done so by 4.45 eV. But they don't all reach it at once until 5.04 eV.", "Up to 11 eV, the mean ε₂, smoothed by 0.1 eV, has a peak of 0.18 at 4.0 eV.", "The remaining notes are on the crystal's structure and ground state.", "The crystal's relaxation moved far from the starting structure."]}, "run_times": {"this_property": ["HSE06 single point with band energies (20 atoms, 18 k-points, bands at 8 k-points, spin-polarised): 1.9 min on 32 vCPUs (Intel Xeon).", "r²SCAN+U+rVV10 single point with independent-particle optics (20 atoms, 80 k-points, 206 bands, k·p interpolation between the k-points, spin-polarised): 15 min on 16 vCPUs (Intel Xeon).", "r²SCAN+U+rVV10 single point with independent-particle optics (20 atoms, 80 k-points, 1 k-point for the optics, 63 empty bands, spin-polarised): 3.9 min on 16 vCPUs (Intel Xeon).", "Together these used 6.1 vCPU-hours."]}}